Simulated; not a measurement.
{"formula": "C12H8O4N2", "space_group": "P-1", "property": "spin–orbit splittings at the band edges", "method": {"name": "r²SCAN with spin–orbit coupling", "program": "dft", "known_error": "In our tests on 11 semiconductors with no atom heavier than tellurium, r²SCAN's split-off energies were typically 5% under the measured ones (in Carrier and Wei, arXiv:cond-mat/0403409), while its gaps are usually too narrow, and its spin splittings have had only one test against measurement (Sakano et al., arXiv:1205.3005)."}, "notes": ["The bands, and so the gap, were made self-consistent with spin–orbit coupling, with no atom moved.", "The crystal has an inversion, which with time reversal keeps every level twofold, so no band's spins are split.", "Coordinates of k are in the reciprocal axes of the conventional cell.", "The remaining notes are on the crystal's structure and ground state.", "In a crystal of molecules, the gap in r²SCAN+rVV10 was typically 35 to 45% narrower than by G₀W₀ in our tests."], "structure": {"cell": {"a": 3.58, "b": 6.266, "c": 10.703, "alpha": 100.03, "beta": 94.16, "gamma": 91.64}, "sites": [["C", "2i", -0.0045, 0.4389, 0.3212], ["C", "2i", 0.0543, 0.4511, 0.5563], ["C", "2i", 0.102, 0.4616, 0.7813], ["C", "2i", 0.2502, 0.2563, 0.7585], ["C", "2i", 0.2952, 0.1597, 0.6328], ["C", "2i", 0.3565, 0.1461, 0.8656], ["H", "2i", 0.0655, 0.5396, 0.8781], ["H", "2i", 0.1123, 0.2802, 0.309], ["H", "2i", 0.4135, 0.0009, 0.6117], ["H", "2i", 0.4057, 0.1032, 0.0871], ["O", "2i", 0.2857, 0.2202, 0.9757], ["O", "2i", 0.4703, 0.035, 0.1654], ["N", "2i", 0.1998, 0.254, 0.5341]], "relaxed_in": "r²SCAN+rVV10", "starting_structure": "a measured one from the Crystallography Open Database"}, "values": {"r²SCAN_gap_without_the_coupling_eV": 2.55, "r²SCAN_gap_with_the_coupling_eV": 2.55, "valence_top_at": "zone-boundary point k = (0, 0, 0.5)", "conduction_bottom_at": "zone-boundary point k = (0.5, −0.5, 0)", "valence_spin_splitting_meV": 0, "valence_spin_splitting_coefficient_α_eV_Å": 0, "conduction_spin_splitting_meV": 0, "conduction_spin_splitting_coefficient_α_eV_Å": 0}, "ground_state": {"method": "r²SCAN+rVV10", "program": "dft", "energy_above_hull_meV_per_atom": 211, "magnetic_order": "none"}, "notes_on_the_results": {"notes": ["Without the coupling, neither edge is a threefold level that lies clear of the other bands, so no split-off energy is given.", "The remaining notes are on the crystal's structure and ground state.", "Its volume ends 7% smaller than in the measured structure from which it began. The calculation leaves out thermal and zero-point expansion."]}, "run_times": {"this_property": ["r²SCAN single point (26 atoms, 48 k-points): 14 s on 4 vCPUs (Intel Xeon).", "r²SCAN single point (26 atoms, 162 k-points): 8 s on 16 vCPUs (AMD EPYC).", "r²SCAN single point with band energies, 2 runs (26 atoms, 48 k-points): 7 s (bands at 59 k-points) and 11 s (bands at 170 k-points) on 16 vCPUs (AMD EPYC).", "r²SCAN+SOC single point with band energies (26 atoms, 48 k-points, with a search for the band edges over many further k-points): 13 s on 16 vCPUs (AMD EPYC).", "Together these used 11 vCPU-minutes."]}}